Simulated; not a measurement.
{"formula": "SrCa4O5", "space_group": "C2/m", "property": "point defect", "of": {"defect": "interstitial Ca"}, "method": {"name": "DD-RSH-CAM supercell at one k-point, with the atoms held where r²SCAN left them after a search in PBEsol, and corrected for its size", "program": "VASP 6.6.1, with our DFT code for the band gap and the permittivities, and pydefect 0.10.1 for the correction"}, "notes": ["Charges from +2 to 0 were calculated, in a supercell of 80 atoms whose images lie 10.9 Å apart. There, at one mean-value k-point, away from Γ, VASP relaxed seven defect structures with PBEsol, and then, with r²SCAN, the best at each charge that the defect held. A relaxation stops, often at its first step in the second functional, once it is predicted to gain under 4 meV more in the first or 8 meV in the second, and that gain is counted. One that runs out of steps may have up to 50 meV left. The size correction (after Kumagai and Oba) uses a static permittivity of 15.0 to 16.1 by axis.", "Only its likeliest places were calculated, so a lower one may have been missed. Only the nearest neighbours are listed, so longer bonds may be left out.", "In our tests on nine oxides of Zn, Cd or main-group metals, DD-RSH-CAM's gap was always wider than the measured one, by 0.7 eV on average. So this gap may be too wide, and levels may lie nearer one edge or both than is given.", "The remaining notes are on the crystal's structure and ground state.", "The gap in r²SCAN is typically 20 to 30% too narrow, by our tests."], "caution": "Some of these results are doubtful; see the notes after them.", "values": {"host_band_gap_eV": 6.85, "stable_charges": null, "transition_levels": [{"charges": "+2/0", "above_valence_band_eV": null, "below_conduction_band_eV": null}]}, "structure": {"cell": {"a": 11.429, "b": 3.44, "c": 8.452, "beta": 119.49}, "sites": [["Sr", "2a", 0, 0, 0], ["Ca", "4i", 0.1979, 0, 0.7962], ["Ca", "4i", 0.399, 0, 0.5952], ["O", "2c", 0, 0, 0.5], ["O", "4i", 0.2039, 0, 0.3082], ["O", "4i", 0.3951, 0, 0.1074]], "relaxed_in": "r²SCAN", "starting_structure": "a calculated one from the Alexandria database"}, "ground_state": {"method": "r²SCAN", "program": "our DFT code", "energy_above_hull_meV_per_atom": 20, "magnetic_order": "none"}, "notes_on_the_results": {"notes": ["VASP then ran DD-RSH-CAM on two of the defect's structures and on the perfect cell, with the atoms held. Those are the states that were stable in r²SCAN or might become so, and the hybrid hasn't tested any other charge. The valence-band top is the perfect cell's highest level, moved by r²SCAN's step from its k-point to the true top, and the gap of 6.8 eV is DD-RSH-CAM's by our DFT code. DD-RSH-CAM's share of exact exchange falls from 100% at short range to 28% at long range, which is the inverse of the crystal's electronic permittivity, and is half way between at 0.3 Å.", "As the Fermi level rises through the gap, the defect's charge seems to go from +2 to 0. (+2/0) isn't settled: at a charge of +1, the search for a trapped electron found only one that has at most a quarter of its orbital on any one atom, and whose depth this method can't give. Such a carrier can still be a small polaron that one atom shares with its neighbours. By r²SCAN or r²SCAN+rVV10, with the self-interaction taken out, most that we examined had over two thirds of their orbital on seven atoms. Whatever that state's energy, the charges +2 and 0 cross 6.11 eV above the valence-band top and 0.74 eV below the conduction-band bottom. The charge of 0 may not be stable at all, since the state at a charge of +1 may lie lower. No negative state was found to be stable in the gap.", "Counting from the valence-band top, the study from r²SCAN's energies, in HSE06's gap of 5.2 eV, has (+2/0) unsettled at 4.68 eV. Not all of that study's levels are settled.", "At a charge of +2, it has 4 O at 2.13 Å and 3 Ca at 2.56 Å. At a charge of 0, it has 4 O at 2.18 to 2.21 Å and 4 Ca at 2.48 to 2.59 Å.", "No run was made at a negative charge, since the search stops where PBEsol shows no level of the defect's own for more electrons, so such a state isn't ruled out."], "on_the_method": {"known_error": "This sort of defect wasn't checked systematically, but donors' levels deeper than 0.1 eV were 0.4 eV from measured ones on average, and anion vacancies' 0.2 eV."}}, "run_times": {"this_property": ["Our DFT code, r²SCAN DFPT permittivity and Born charges with their ground state (10 atoms, 81 k-points, further k-points of its own for the field's response): 9 s on 16 vCPUs (AMD EPYC).", "Our DFT code, RPA@r²SCAN dielectric matrix at one q-point with its ground state (10 atoms, 3 k-points, 1,298 empty bands, 150 eV screening cutoff): 12 s on 16 vCPUs (AMD EPYC).", "Our DFT code, DD-RSH-CAM single point (10 atoms, 36 k-points): 21 s on 16 vCPUs (AMD EPYC).", "Our DFT code, r²SCAN single point (10 atoms, 81 k-points): 8 s on 4 vCPUs (AMD EPYC).", "Our DFT code, HSE06 single point (10 atoms, 36 k-points): 27 s on 16 vCPUs (AMD EPYC).", "Our DFT code, r²SCAN single point with band energies (10 atoms, 144 k-points, bands at 4 k-points): 10 s on 4 vCPUs (AMD EPYC).", "Our DFT code, r²SCAN DFPT Γ-point phonons, permittivity and Born charges with their ground state (10 atoms, 81 k-points, further k-points of its own for the field's response): 19 s on 16 vCPUs (AMD EPYC).", "pydefect, finite-size charge corrections, 13 runs: 1 to 4 s each on 4 vCPUs, summing to 30 s.", "Its runs, timed or not, include those on the perfect crystal, and the semilocal search for the defect's structures."]}}